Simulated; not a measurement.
{"formula": "Hg2P2Se6", "space_group": "C2/c", "property": "point defect", "of": {"defect": "N on Se's site", "site": ["Se", "8f", 0.1279, 0.1996, 0.6124]}, "method": {"name": "r²SCAN+rVV10 supercell at one k-point, searched from several starting structures in PBEsol, corrected for its size, and set against HSE06's band edges", "program": "VASP 6.6.1, with our DFT code for the band edges and the permittivity, and pydefect 0.10.1 for the correction", "known_error": "Twenty-four acceptors' levels were 0.26 eV from measured ones on average, and mostly too deep, and localised holes were up to 0.8 eV too deep; formation energies were 0.5 eV off for Schottky and Frenkel pairs, nearly all in halides, and a like calculation of neutral oxygen vacancies was 0.8 eV off."}, "notes": ["N₂ is taken as no richer than at 1000 K and 1 bar, and all else is at 0 K.", "Only the nearest neighbours are listed, so longer bonds may be left out.", "The remaining notes are on the crystal's structure and ground state.", "The gap in r²SCAN+rVV10 is typically 20 to 30% too narrow, by our tests."], "caution": "Some of these results are doubtful; see the notes after them.", "structure": {"cell": {"a": 6.572, "b": 11.445, "c": 13.691, "beta": 98.28}, "sites": [["Hg", "8f", 0.1765, 0.0918, 0.4393], ["P", "8f", 0.206, 0.2339, 0.9168], ["Se", "8f", 0.1188, 0.4186, 0.1227], ["Se", "8f", 0.1279, 0.1996, 0.6124], ["Se", "8f", 0.2142, 0.1096, 0.1583]], "relaxed_in": "r²SCAN+rVV10", "starting_structure": "a measured one from the Crystallography Open Database"}, "values": {"host_band_gap_eV": 1.9, "stable_charges": [0, -1], "further_charges_may_be_stable": true, "transition_levels": [{"charges": "0/-1", "above_valence_band_eV": 0.42, "below_conduction_band_eV": 1.47, "kind": "hole localised at the defect"}], "formation_energy_with_fermi_level_at_valence_band_top_eV": {"0": 2.83, "-1": 3.25}, "formation_energy_with_fermi_level_in_mid_gap_eV": 2.3, "growth_for_these_energies": {"favours_the_defect": "most", "chemical_potentials_from_elements_at_0_K_eV": {"N": -1.03, "Se": -0.22}, "in_equilibrium_with": ["N₂ gas at 1000 K and 1 bar", "elemental P", "solid HgSe from the Materials Project"]}, "unpaired_electrons": {"0": 1, "-1": 0}}, "ground_state": {"method": "r²SCAN+rVV10", "program": "our DFT code", "energy_above_hull_meV_per_atom": 0, "magnetic_order": "none"}, "notes_on_the_results": {"notes": ["Charges from +1 to −1 were calculated, in a supercell of 60 atoms whose images lie 11.4 Å apart. There, at one mean-value k-point, away from Γ, VASP relaxed twelve defect structures with PBEsol, and then, with r²SCAN+rVV10, the best at each charge that the defect held. A relaxation stops, often at its first step in the second functional, once it is predicted to gain under 4 meV more in the first or 8 meV in the second, and that gain is counted. One that runs out of steps may have up to 50 meV left. The size correction (after Kumagai and Oba) uses a static permittivity taken as 7.7 to 17.9 by axis. In our DFT code's perturbation theory with r²SCAN a polar vibration is too near zero in frequency to fix the permittivity, and that vibration is taken as real and very soft. Of three sites it is on the one that is lowest at a charge of −1, by 0.23 and 0.36 eV in PBEsol. Its other charges were started only there, and on another site its levels may differ.", "Aligned by the mean electrostatic potential, HSE06's valence-band top lies 0.25 eV below r²SCAN+rVV10's, and its conduction-band bottom 0.24 eV above r²SCAN+rVV10's, whose gap is 1.40 eV with the supercell's settings. These values leave out spin–orbit coupling, which narrows the ground state's gap by 0.04 eV. Unless it is said below, a deep level stays put while those edges move, so its depth changes by that edge's shift.", "At the level (0/−1) the hole is localised on and around one Se (one with 1 Hg and 1 P neighbours). Its energy is taken from the orbital that it empties, in the distorted cell with that orbital filled, since r²SCAN would spread it out, and moves with the valence-band top from r²SCAN to HSE06. In our tests holes that spread this far over their neighbours came out 0.2 to 0.3 eV too deep in a cell of the usual size. It isn't known whether the defect can turn positive, since no starting structure put a second hole into the first one's distortion.", "At a charge of −1, it has 1 P at 1.58 Å, where Se had 1 P at 2.21 Å, and lies 0.6 Å off the site. At a charge of 0 the defect has the localised hole. 29% of its orbital is on one Se, with 27% in all on two more Se and 7% on one Hg nearby. The first Se's bond to P, of 2.17 Å, hardly changes, and its bond to Hg, of 2.79 Å, lengthens by 0.15 Å.", "The following capture's numbers are only for information, and aren't settled, since the carrier is loosely trapped, and in GaN such a one's emission came out 0.8 eV too low. At a charge of 0 the defect can capture an electron from the conduction-band bottom, which frees 1.47 eV. The atoms then move, by 8.7 amu^½ Å in mass-weighted distance, and give 0.20 eV to phonons, so the emission peaks at 1.28 eV. Of that relaxation, 0.07 eV is the correction for the cell's size, mostly for the ions' polarisation beyond it. The motion and its forces are only those within the cell. By the forces that set off that motion, the phonons' mean energy is 27 meV, and so the Huang–Rhys factor is 7.3. That makes the band 0.17 eV wide at half its height in the cold, and 0.25 eV at 300 K. The two states' parabolas cross 2.1 eV up, which is the classical barrier to capture without light. Any error in HSE06's gap passes into these energies."]}, "run_times": {"this_property": ["Our DFT code, r²SCAN single point (20 atoms, 24 k-points): 17 s on 4 vCPUs (AMD EPYC).", "Our DFT code, r²SCAN single point (20 atoms, 105 k-points): 13 s on 16 vCPUs (AMD EPYC).", "Our DFT code, r²SCAN single point with band energies, 3 runs (20 atoms): from 7 s (45 k-points, bands at 4 k-points) to 27 s (24 k-points, bands at 67 k-points) on 16 vCPUs, summing to 53 s.", "Our DFT code, r²SCAN single point with band energies, 2 runs (20 atoms, 24 k-points): 19 s (bands at 5 k-points) and 24 s (bands at 8 k-points) on 4 vCPUs (AMD EPYC).", "Our DFT code, HSE06 single point with band energies (20 atoms, 30 k-points, bands at 4 k-points): 3.0 min on 32 vCPUs (Intel Xeon).", "Our DFT code, r²SCAN DFPT Γ-point phonons, permittivity and Born charges with their ground state (20 atoms, 50 k-points, further k-points of its own for the field's response): 1.8 min on 16 vCPUs (AMD EPYC).", "pydefect, finite-size charge corrections, 26 runs: 1 to 5 s each on 4 vCPUs, summing to 72 s.", "Its runs, timed or not, include those on the perfect crystal, and any on an element, but not those behind its hull of competing phases."]}}